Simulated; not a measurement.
{"formula": "Zn5Te4S", "space_group": "Imm2", "property": "dielectric response", "method": {"name": "r²SCAN perturbation theory for the field, and r²SCAN+rVV10 finite displacements for the vibrations, at 0 K", "program": "dft", "known_error": "In our tests against measurements, in r²SCAN, electronic permittivities of main-group and closed-shell compounds were typically 4% too high (65 crystals), and static ones under 20 were 4% off (85, mostly measured at room temperature)."}, "notes": ["In our tests on crystals that have gaps under 1.5 eV and no Pb or Bi, the electronic permittivity was up to 40% off.", "The indices and the reflectance, at normal incidence, hold well below the gap and above the vibrations, and the polarisability is by Clausius and Mossotti's relation. A single permittivity is a mean over directions, and the single index and the reflectance follow from the mean electronic permittivity. The principal indices are listed lowest first, and the birefringence is their spread.", "Tensors have x along a and y in the plane of a and b, and a Born tensor is that of the atom at its site's listed position, with a row for each direction of the field. An element's sites are numbered in the structure's order.", "The listed frequencies are harmonic, at Γ and transverse, with each degenerate set given once. Stability away from Γ wasn't calculated.", "The static permittivity is for a cell that keeps its shape, so it leaves out any part from a piezoelectric strain.", "The values leave out spin–orbit coupling.", "The remaining notes are on the crystal's structure and ground state.", "The gap in r²SCAN+rVV10 is typically 20 to 30% too narrow, by our tests.", "With spin–orbit coupling a gap in r²SCAN+rVV10 is usually too narrow, so it needn't be nearer the real one than the gap without."], "caution": "Some of these results are doubtful; see the notes after them.", "values": {"static_permittivity": 10.3, "electronic_permittivity": 7.48, "ionic_permittivity": 2.82, "refractive_index": 2.73, "principal_refractive_indices": [2.726, 2.735, 2.742], "birefringence": 0.016, "reflectance_below_the_gap": 0.216, "electronic_polarisability_Å3_per_formula_unit": 42.7, "static_permittivity_tensor": [[10.5, 0, 0], [0, 10.3, 0], [0, 0, 10.1]], "electronic_permittivity_tensor": [[7.48, 0, 0], [0, 7.52, 0], [0, 0, 7.43]], "born_charges_e": [{"site": "Zn1", "mean": 2.19, "tensor": [[2.18, 0, 0], [0, 2.26, 0], [0, 0, 2.12]]}, {"site": "Zn2", "mean": 1.91, "tensor": [[1.92, 0, 0], [0, 1.92, -0.08], [0, 0.08, 1.88]]}, {"site": "Zn3", "mean": 2.04, "tensor": [[2.01, 0, 0], [0, 2.07, 0.02], [0, -0.08, 2.05]]}, {"site": "Te1", "mean": -1.86, "tensor": [[-1.81, 0, 0], [0, -1.83, -0.08], [0, 0.01, -1.94]]}, {"site": "Te2", "mean": -1.89, "tensor": [[-1.92, 0, 0], [0, -1.94, 0.06], [0, 0.07, -1.8]]}, {"site": "S", "mean": -2.6, "tensor": [[-2.6, 0, 0], [0, -2.7, 0], [0, 0, -2.5]]}], "infrared_active_frequencies_cm-1": [48, 65, 68, 68, 76, 84, 106, 118, 147, 162, 169, 175, 176, 180, 182, 183, 187, 195, 197, 197, 230, 279, 301], "permittivity_that_each_adds": [0.0, 0.0, 0.0, 0.02, 0.0, 0.01, 0.01, 0.01, 0.03, 0.02, 0.01, 0.17, 0.0, 0.62, 0.19, 0.3, 0.45, 0.04, 0.22, 0.0, 0.33, 0.21, 0.18], "other_optical_frequencies_cm-1": [44, 55, 181, 187], "highest_polar_longitudinal_frequency_cm-1": 313}, "structure": {"cell": {"a": 4.204, "b": 21.059, "c": 5.909}, "sites": [["Zn", "2a", 0, 0, 0], ["Zn", "4d", 0, 0.2007, 0.0522], ["Zn", "4d", 0, 0.4113, 0.0535], ["Te", "4d", 0, 0.0953, 0.2894], ["Te", "4d", 0, 0.3048, 0.2916], ["S", "2b", 0, 0.5, 0.2928]], "relaxed_in": "r²SCAN+rVV10", "starting_structure": "a calculated one, made by putting other elements into a structure from the Materials Project or the Crystallography Open Database and relaxing it with the learned potential PET-OMat"}, "ground_state": {"method": "r²SCAN+rVV10", "program": "dft", "energy_above_hull_meV_per_atom": 30, "magnetic_order": "none"}, "notes_on_the_results": {"notes": ["The least direct gap is only 1.49 eV in r²SCAN, whose gaps are usually too narrow, so the electronic permittivity and the figures that follow from it may be too large. In our tests r²SCAN's ε∞ was 7% above measurement in GaAs, but 29% in Cu₂O, whose band edge has d states.", "Of the 2.82 that the ions add to the mean permittivity, 0.62 comes from the vibration at 180 cm⁻¹ (kinetic energy 62% Zn and 38% Te), 0.45 from that at 187 cm⁻¹ (65% Zn and 35% Te) and 0.33 from that at 230 cm⁻¹ (83% S and 17% Zn). The lowest vibration that adds 0.1 or more is at 175 cm⁻¹ (58% Zn and 42% Te), and adds 0.17. The polar vibrations' mean frequency, weighted by what each adds and taken over inverse squares, is 196 cm⁻¹. That leaves out those under 162 cm⁻¹, which together add only 0.09.", "The lowest optical vibration's kinetic energy is 63% Te and 37% Zn, and the highest one's 80% S and 19% Zn."]}, "run_times": {"this_property": ["r²SCAN+rVV10 finite-difference Γ-point phonons with their ground state (10 atoms, 96 k-points): 2.0 min on 16 vCPUs (AMD EPYC).", "r²SCAN DFPT permittivity and Born charges with their ground state (10 atoms, 96 k-points, 432-point k-mesh for the density and further k-points of its own for the field's response): 1.8 min on 16 vCPUs (AMD EPYC).", "Together these used 61 vCPU-minutes."]}}